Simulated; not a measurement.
{"reaction": "[Hf(OH)₄(H₂O)₂] + C₆H₆O₃ ⇌ [Hf(C₆H₅O₃)(OH)₃(H₂O)₂] + H₂O", "what": "Exchange of hydroxide, oxide or water for C₆H₆O₃, to give Hf(IV) with 1 × maltolate, at a net charge of 0", "ligand": {"name": "maltolate", "as_a_neutral_molecule": "C₆H₆O₃", "SMILES_without_its_movable_protons,_and_with_its_donors_numbered": "Cc1occc(=[O:1])c1[O-:2]"}, "about": "An equilibrium in water at 25 °C and infinite dilution, of the sort that decides what wet etches, cleans and polishes dissolve and keep in solution. A complex here has one central atom, and is given in its lowest form found, with whatever number of bound waters that has. Ions and ligands are crossed to fill series, so many of these species would really precipitate, polymerise or react further, or form too slowly to be seen, and none of that is considered.", "series": ["Exchange of hydroxide, oxide or water for C₆H₆O₃, to give M(IV) with 1 × maltolate, at a net charge of 0", "Exchange of hydroxide, oxide or water for L, with a charge of 0, to give Hf(IV) with 1 × L, at a net charge of 0", "Exchange of hydroxide, oxide or water for C₆H₆O₃, to give Hf(IV) with n × maltolate, at a net charge of 0", "Exchange of hydroxide, oxide or water for C₆H₆O₃, to give Hf(IV) with 1 × maltolate, at a net charge of q"], "method": {"solvent": "There are two models of the water, both inside a continuum. The fuller one gives each solute 12 explicit outer waters, beyond any that are bound to its centre. The other has no outer waters. The continuum has no hydrogen bonds, and hydrates small or highly charged ions too weakly, so without outer waters a reaction that neutralises charge is often too favourable by many powers of ten.", "structures": "The learned potential OrbMol-v2, with a cheap continuum and corrections from DFT, searched the number of bound waters, the donors, the protons' places, the shape and the conformation. The lowest forms were then relaxed in B3LYP-D4 by PySCF, in C-PCM water with SMD's radii, with def2-SVP on H to F, def2-TZVP on heavier atoms (less the main groups' f functions), and diffuse functions on N, chalcogens and halogens. They were ranked by their free energy in ωB97M-V, the main method, less 8 kJ/mol for each bound water, which is our estimate of its gain from outer waters. The lowest was given outer waters, as were any close second and any likely form with one or two more bound waters, which may last only among outer ones. The lowest of those was then taken, by that method and the potential's vibrations, or by DFT's own where those were in doubt. It's used in every method. The model with no outer waters uses the form from which that cluster was begun, which needn't be its own lowest. Except under its clusters, a species is described below as it is with no outer waters.", "outer_waters": "The learned potential searched about 250 arrangements of the outer waters on that form, and B3LYP-D4 relaxed the whole of the likeliest cluster in which the solute keeps its protons and ligands. Its vibrations are from one-sided differences of DFT's forces, less the potential's estimate of their anharmonic error. A solute X has the chemical potential of X(H₂O)₁₂, less that of (H₂O)₁₂ at a twelfth of the liquid's concentration. One minimum so stands for the liquid's many arrangements. Bound waters may come off as it relaxes, which leaves more than 12 outer ones, and those further ones are subtracted at water's own chemical potential. The solute's conformation isn't searched again among the waters, so it may keep an inner hydrogen bond that they would really open. A free ligand, or an ion with only water's ligands, usually has the mean of two or three independent searches. Any CCSD(T) value with outer waters is ωB97M-V's, plus what CCSD(T) changes in the reaction without them, in which each proton is for this counted as H₃O⁺ less H₂O. There is none if a species has another form among the waters.", "free_energies": "All methods share the terms for nuclear motion: a rigid rotor with B3LYP-D4's unscaled harmonic vibrations, from differences of its forces, with Grimme's free-rotor entropy for modes under about 100 cm⁻¹. Small imaginary wavenumbers, which waters' nearly free turns often give, count as real. The terms include the spin's multiplicity and the symmetry number, which for a complex and its clusters is that of its donors on the nearest ideal polyhedron, halved if it's chiral and its ligand isn't. A linear complex has the whole molecule's, if that is larger. Other forms, conformers and orbital degeneracy aren't counted. Solutes are at 1 mol/L, and water is the pure liquid.", "stand_ins": "So it searched again, with a closed-shell element standing in for the centre, for the outer waters of [Hf(OH)₄(H₂O)₂], and for the outer waters of [Hf(C₆H₅O₃)(OH)₃(H₂O)]. DFT relaxed both results with the real element, and the second was taken if it was clearly lower or a new form.", "energies": "Final energies are single points by PySCF, in the def2-TZVPD basis with density fitting, in SMD's continuum of water at 25 °C, with SMD18's radii for Br and I and at least 2 Å for each metal. Elements past Kr have def2's scalar-relativistic core potentials, and there is no other relativity, no spin–orbit coupling and no counterpoise correction. The second continuum is C-PCM, with 1.2 times the van der Waals radii (1.32 Å for H, and at least 2.4 Å for metals) and no surface tensions. The values in a vacuum are on the same structures. There most ions with two or more negative charges don't bind their last electrons, which only the basis holds in. CCSD(T) is a composite estimate of its basis limit in a vacuum, with ωB97M-V's solvation energy added: Hartree–Fock in quadruple zeta, MP2's correlation extrapolated from triple and quadruple zeta (both by PySCF), and Psi4's DLPNO-CCSD(T) less its local MP2 in triple zeta, with its normal cut-offs, but for a tight one on pairs and looser ones on triples. The bases are jun-cc-pV(n+d)Z for H, B to F and Al to Cl, cc-pwCVnZ for the d block, and aug-cc-pwCVnZ less its highest diffuse shell for the heavier p block, with core potentials from Cu on. The d block's outer cores and the heavier p block's d shells are correlated, and other cores are frozen. On 14 small reactions of ours, the local approximation was 0.014 eV (0.6% of their mean size) from canonical CCSD(T) on average, and at most 0.04 eV (3%), and bound every complex a little too weakly.", "water": "With outer waters, a water molecule's chemical potential is the step from (H₂O)₁₂ to (H₂O)₁₃, by the means of about 16 searches of each. Without them, it's that of one molecule in the continuum, at 55.34 mol/L.", "properties": "Charges, spins and Wiberg's bond orders are of ωB97M-V's orbitals in SMD, in intrinsic atomic orbitals that are built on the free atoms' Hartree–Fock orbitals. The frontier levels are that calculation's too, where the lowest empty one is often a diffuse state, and the dipole is about the centre of mass.", "tests": "Of 464 species that were searched again with twice the starts, 13 came out over 14 kJ/mol lower with outer waters, which is 2.5 powers of ten in a constant, and 13 as much higher. The largest fall was 25 kJ/mol. Of 925 searches of outer waters on ions that had several, 1 ended over 25 kJ/mol above their middle one, or the lower of two. Such a stray is left out, but wouldn't be noticed in a complex with a ligand, which nearly always has only one. In 189 reactions with no outer waters, ωB97M-V/def2-QZVPPD was 2.9 kJ/mol from the main method on average (4.2% of their free energies' mean size). In 189 reactions with no outer waters, ωB97M-V by Psi4 was 0.9 kJ/mol from the main method on average (1.3% of their free energies' mean size).", "runs": "The runs below include those on rival forms, whose warnings needn't apply to the forms that are used."}, "results": [{"model": "with 12 outer waters", "equation": "[Hf(OH)₄(H₂O)₂] + C₆H₆O₃ ⇌ [Hf(C₆H₅O₃)(OH)₃(H₂O)₂] + H₂O", "known_error": "We found too few measured constants of this sort to check it. As a rough guide, this is the check of our binding constants. Against 553 binding constants that were measured, or follow from measured constants, ωB97M-V's values with 12 outer waters were 2.5 powers of ten off on average (50% of their mean size), with a mean error of +1.8.", "scatter": "Independent searches of one solute's outer waters scatter by about 6 kJ/mol, which here is a standard deviation of about 1.3 in the value.", "log₁₀ K of exchange": {"ωB97M-V": 8.8, "PBE0-D3(BJ)": 7.8, "r²SCAN-D4": 9.8}, "agreement": "The 3 methods agree in sign, and span 2.0, or 23% of ωB97M-V's value. They share the structures and the model of the water, whose errors aren't in that spread."}, {"model": "with no outer waters", "equation": "[Hf(OH)₄(H₂O)₂] + C₆H₆O₃ ⇌ [Hf(C₆H₅O₃)(OH)₃(H₂O)] + 2 H₂O", "known_error": "We found too few measured constants of this sort to check it. As a rough guide, this is the check of our binding constants. Against 553 binding constants that were measured, or follow from measured constants, ωB97M-V's values with no outer waters were 9.3 powers of ten off on average (185% of their mean size), with a mean error of +9.3.", "log₁₀ K of exchange": {"ωB97M-V": 8.9, "PBE0-D3(BJ)": 9.3, "r²SCAN-D4": 9.0, "LC-ωPBE-D3(BJ)": 9.1, "CCSD(T)": 9.1}, "agreement": "The 5 methods agree in sign, and span 0.4, or 4% of ωB97M-V's value. They share the structures and the model of the water, whose errors aren't in that spread.", "in_another_continuum": {"ωB97M-V in C-PCM": 9.3}}], "free_energy's_parts_kJ_per_mol": {"ωB97M-V energy in a vacuum": -79.6, "ωB97M-V SMD solvation": 36.7, "B3LYP-D4 nuclear motion, with spin and symmetry": -7.6, "total with no outer waters": -50.5, "ωB97M-V change to the model with outer waters": 0.4, "total with 12 outer waters": -50.2}, "species": [{"species": "[Hf(OH)₄(H₂O)₂]", "spin": "singlet", "coordination_number": 6, "shape": "distorted octahedral", "opposite_each_other": ["H₂O and OH", "H₂O and OH", "OH and OH"], "bonds_to_the_centre": [{"donor": "OH", "B3LYP-D4_lengths_Å": [2.021, 2.024, 2.038, 2.04], "ωB97M-V_bond_orders": [0.82, 0.81, 0.76, 0.76]}, {"donor": "H₂O", "B3LYP-D4_lengths_Å": [2.356, 2.368], "ωB97M-V_bond_orders": [0.29, 0.28]}], "ωB97M-V_charges_e": {"Hf": 1.69, "H₂O, on average": 0.17, "OH, on average": -0.51}, "most_positive_proton": {"on": "O", "ωB97M-V_charge_e": 0.435, "B3LYP-D4_bond_length_Å": 0.971}, "ωB97M-V_levels_eV": {"highest filled": -10.552, "lowest empty": 0.599}, "ωB97M-V_dipole_D": 15.72, "ωB97M-V_SMD_solvation_energy_kJ_per_mol": -217.2, "CCSD_T1_diagnostic": 0.015, "B3LYP-D4_zero_point_energy_kJ_per_mol": 253.5, "symmetry_number": 2, "searched": {"relaxations by the learned potential": 264, "constitutions ranked by DFT": 9, "forms that DFT began to relax": 6}, "other_forms": [{"form": "[Hf(OH)₄(H₂O)]", "spin": "singlet", "shape": "trigonal bipyramidal", "donors": {"OH": 4, "H₂O": 1}, "free_energy_above_it_with_no_outer_waters_kJ_per_mol": {"ωB97M-V": 10.7, "PBE0-D3(BJ)": 4.7, "r²SCAN-D4": 11.2, "LC-ωPBE-D3(BJ)": 7.1}}], "its_clusters_with_outer_waters": [{"hydrogen_bonds_given_to_the_outer_waters": 7, "hydrogen_bonds_taken_from_them": 5, "ωB97M-V_charge_on_them_e": 0.03, "B3LYP-D4_bonds_to_the_centre_Å": {"OH": [1.998, 2.036, 2.067, 2.097], "H₂O": [2.283, 2.369]}, "ωB97M-V_chemical_potential_less_that_with_no_outer_waters_kJ_per_mol": -18.2}, {"hydrogen_bonds_given_to_the_outer_waters": 8, "hydrogen_bonds_taken_from_them": 5, "ωB97M-V_charge_on_them_e": 0.0, "B3LYP-D4_bonds_to_the_centre_Å": {"OH": [2.013, 2.021, 2.071, 2.114], "H₂O": [2.293, 2.334]}, "ωB97M-V_chemical_potential_less_that_with_no_outer_waters_kJ_per_mol": -17.4}, {"hydrogen_bonds_given_to_the_outer_waters": 6, "hydrogen_bonds_taken_from_them": 4, "ωB97M-V_charge_on_them_e": 0.13, "B3LYP-D4_bonds_to_the_centre_Å": {"OH": [2.0, 2.057, 2.061, 2.087], "H₂O": [2.28, 2.326]}, "ωB97M-V_chemical_potential_less_that_with_no_outer_waters_kJ_per_mol": -18.5}]}, {"species": "C₆H₆O₃", "spin": "singlet", "the_ligands'_movable_protons_are_on": {"phenolic O": 1}, "most_positive_proton": {"on": "O", "ωB97M-V_charge_e": 0.414, "B3LYP-D4_bond_length_Å": 0.978}, "ωB97M-V_most_negative_donor's_charge_e": -0.65, "ωB97M-V_levels_eV": {"highest filled": -8.84, "lowest empty": 0.68}, "ωB97M-V_dipole_D": 6.13, "ωB97M-V_SMD_solvation_energy_kJ_per_mol": -30.5, "CCSD_T1_diagnostic": 0.0155, "B3LYP-D4_zero_point_energy_kJ_per_mol": 293.5, "symmetry_number": 1, "searched": {"relaxations by the learned potential": 132, "constitutions ranked by DFT": 2, "forms that DFT began to relax": 2}, "its_clusters_with_outer_waters": [{"hydrogen_bonds_given_to_the_outer_waters": 1, "hydrogen_bonds_taken_from_them": 3, "ωB97M-V_charge_on_them_e": -0.08, "ωB97M-V_chemical_potential_less_that_with_no_outer_waters_kJ_per_mol": 12.6}, {"hydrogen_bonds_given_to_the_outer_waters": 1, "hydrogen_bonds_taken_from_them": 4, "ωB97M-V_charge_on_them_e": -0.12, "ωB97M-V_chemical_potential_less_that_with_no_outer_waters_kJ_per_mol": 14.4}, {"hydrogen_bonds_given_to_the_outer_waters": 1, "hydrogen_bonds_taken_from_them": 3, "ωB97M-V_charge_on_them_e": -0.07, "ωB97M-V_chemical_potential_less_that_with_no_outer_waters_kJ_per_mol": 21.1}]}, {"species": "[Hf(C₆H₅O₃)(OH)₃(H₂O)]", "spin": "singlet", "coordination_number": 6, "shape": "distorted octahedral", "opposite_each_other": ["H₂O and OH", "OH and carbonyl O of C₆H₅O₃", "OH and phenolic O of C₆H₅O₃"], "bonds_to_the_centre": [{"donor": "phenolic O of C₆H₅O₃", "B3LYP-D4_lengths_Å": [2.141], "ωB97M-V_bond_orders": [0.53]}, {"donor": "carbonyl O of C₆H₅O₃", "B3LYP-D4_lengths_Å": [2.257], "ωB97M-V_bond_orders": [0.38]}, {"donor": "OH", "B3LYP-D4_lengths_Å": [2.013, 2.019, 2.026], "ωB97M-V_bond_orders": [0.84, 0.81, 0.8]}, {"donor": "H₂O", "B3LYP-D4_lengths_Å": [2.358], "ωB97M-V_bond_orders": [0.28]}], "ωB97M-V_charges_e": {"Hf": 1.71, "C₆H₅O₃": -0.41, "OH, on average": -0.49, "H₂O": 0.17}, "most_positive_proton": {"on": "O", "ωB97M-V_charge_e": 0.437, "B3LYP-D4_bond_length_Å": 0.971}, "ωB97M-V_levels_eV": {"highest filled": -8.614, "lowest empty": 0.379}, "ωB97M-V_dipole_D": 14.77, "ωB97M-V_SMD_solvation_energy_kJ_per_mol": -149.4, "CCSD_T1_diagnostic": 0.0161, "B3LYP-D4_zero_point_energy_kJ_per_mol": 425.0, "symmetry_number": 0.5, "searched": {"relaxations by the learned potential": 176, "constitutions ranked by DFT": 29, "forms that DFT began to relax": 9}, "other_forms": [{"form": "[Hf(C₆H₅O₃)(OH)₃(H₂O)₂]", "spin": "singlet", "shape": "pentagonal bipyramidal", "donors": {"carbonyl O of C₆H₅O₃": 1, "phenolic O of C₆H₅O₃": 1, "H₂O": 2, "OH": 3}, "free_energy_above_it_with_no_outer_waters_kJ_per_mol": {"ωB97M-V": 25.0, "PBE0-D3(BJ)": 31.0, "r²SCAN-D4": 23.1, "LC-ωPBE-D3(BJ)": 31.3}}, {"form": "[Hf(C₆H₅O₃)(OH)₃]", "spin": "singlet", "shape": "trigonal bipyramidal", "donors": {"carbonyl O of C₆H₅O₃": 1, "phenolic O of C₆H₅O₃": 1, "OH": 3}, "free_energy_above_it_with_no_outer_waters_kJ_per_mol": {"ωB97M-V": 17.1, "PBE0-D3(BJ)": 10.4, "r²SCAN-D4": 16.5, "LC-ωPBE-D3(BJ)": 12.9}}], "B3LYP-D4_harmonic_wavenumbers_cm⁻¹": "47 56 79 88 100 111 131 140 150 155 165 172 179 197 206 214 219 223 276 339 343 349 392 417 430 474 510 523 533 539 540 543 555 586 616 740 767 843 863 938 965 1034 1068 1104 1217 1279 1302 1370 1400 1416 1421 1494 1541 1566 1604 1647 3033 3104 3167 3228 3250 3750 3827 3834 3841 3849", "B3LYP-D4_atoms_Å": "Hf 0.000 0.000 0.000; C 1.086 1.058 4.937; C 0.015 1.587 4.055; O -0.793 2.499 4.655; C -1.811 3.082 4.022; C -2.114 2.804 2.721; C -1.309 1.861 2.028; O -1.473 1.507 0.807; C -0.214 1.242 2.740; O 0.499 0.368 2.049; H 0.649 0.570 5.823; H 1.697 0.328 4.392; H 1.734 1.877 5.291; H -2.349 3.785 4.657; H -2.954 3.298 2.233; O -0.703 0.502 -1.825; O 1.294 1.958 -0.232; O -1.157 -1.622 0.288; O 1.713 -0.995 -0.424; H -1.219 1.283 -2.061; H 1.665 2.134 -1.111; H -1.139 -2.160 1.092; H 2.576 -0.571 -0.515; H 2.027 2.071 0.395", "forms_compared_with_outer_waters": {"about": "Each is from its own search, and as DFT left it. Their free energies are by ωB97M-V and the learned potential's vibrations, and are unsure by about 10 kJ/mol. ", "forms": [{"form": "[Hf(C₆H₅O₃)(OH)₃(H₂O)₂]", "spin": "singlet", "shape": "pentagonal bipyramidal", "donors": {"carbonyl O of C₆H₅O₃": 1, "phenolic O of C₆H₅O₃": 1, "OH": 3, "H₂O": 2}, "free_energy_kJ_per_mol": 0}, {"form": "[Hf(C₆H₅O₃)(OH)₃(H₂O)]", "spin": "singlet", "shape": "octahedral", "donors": {"carbonyl O of C₆H₅O₃": 1, "phenolic O of C₆H₅O₃": 1, "OH": 3, "H₂O": 1}, "free_energy_kJ_per_mol": 12}]}, "its_clusters_with_outer_waters": [{"its_form_in_this_cluster": {"form": "[Hf(C₆H₅O₃)(OH)₃(H₂O)₂]", "spin": "singlet", "shape": "pentagonal bipyramidal", "donors": {"carbonyl O of C₆H₅O₃": 1, "phenolic O of C₆H₅O₃": 1, "OH": 3, "H₂O": 2}}, "hydrogen_bonds_given_to_the_outer_waters": 5, "hydrogen_bonds_taken_from_them": 8, "ωB97M-V_charge_on_them_e": -0.26, "B3LYP-D4_bonds_to_the_centre_Å": {"phenolic O of C₆H₅O₃": [2.214], "carbonyl O of C₆H₅O₃": [2.246], "OH": [2.061, 2.102, 2.119], "H₂O": [2.265, 2.293]}, "ωB97M-V_chemical_potential_less_that_with_no_outer_waters_kJ_per_mol": -19.7}], "the_first_cluster's_B3LYP-D4_atoms_Å": "Hf 0.000 0.000 0.000; C -2.396 4.382 -1.656; C -0.963 4.074 -1.422; O -0.133 5.091 -1.767; C 1.192 5.013 -1.655; C 1.815 3.894 -1.186; C 1.008 2.788 -0.813; O 1.455 1.667 -0.387; C -0.422 2.909 -0.922; O -1.110 1.837 -0.543; H -3.023 3.524 -1.398; H -2.558 4.641 -2.715; H -2.706 5.247 -1.047; H 1.694 5.925 -1.978; H 2.902 3.854 -1.113; O 1.890 -0.726 0.627; O -0.142 -2.278 0.224; O 0.125 -0.420 -2.014; O -1.998 -0.518 0.398; O -0.041 0.801 2.118; H 2.579 -0.058 0.502; H -0.938 -2.716 -0.145; H 0.658 -2.796 -0.050; H 0.082 0.327 -2.648; H -2.646 0.170 0.201; H -0.906 0.973 2.596; H 0.550 0.305 2.737; O -2.085 -1.550 -3.094; H -1.907 -1.787 -4.016; H -1.218 -1.231 -2.722; O -2.957 1.080 -2.509; H -2.319 1.305 -1.795; H -2.767 0.142 -2.731; O -2.807 -2.786 -0.716; H -2.598 -1.906 -0.295; H -2.673 -2.591 -1.668; O -3.310 2.543 1.128; H -3.993 2.015 0.649; H -2.505 2.391 0.589; O 2.326 -3.151 -0.467; H 2.394 -2.249 -0.060; H 2.219 -2.961 -1.428; O -2.369 1.251 3.336; H -2.760 0.352 3.275; H -2.796 1.746 2.591; O 1.821 -0.809 3.304; H 1.446 -1.642 3.626; H 1.937 -0.934 2.321; O -5.214 -1.654 0.519; H -4.612 -2.168 -0.055; H -4.697 -1.568 1.349; O -4.970 0.977 -0.478; H -4.360 0.941 -1.247; H -5.056 0.047 -0.163; O 1.737 -2.309 -3.056; H 1.162 -2.929 -3.529; H 1.124 -1.609 -2.699; O -3.301 -1.289 2.590; H -2.710 -1.094 1.808; H -2.944 -2.092 2.998; O -0.432 1.643 -3.922; H -1.365 1.591 -3.632; H -0.430 1.247 -4.806"}], "run_times": ["a search by a learned potential (OrbMol-v2, with a cheap continuum), with single points by B3LYP-D4 in C-PCM water in PySCF, 3 runs (3 to 18 atoms): 18 to 164 s each on 8 vCPUs (AMD EPYC).", "relaxation of the likeliest forms by B3LYP-D4 in C-PCM water, in PySCF (18 atoms): 314 s on 8 vCPUs (AMD EPYC).", "a search by a learned potential (OrbMol-v2, with a cheap continuum), with single points and forces by B3LYP-D4 in C-PCM water in PySCF, 2 runs (21 to 33 atoms): 214 to 1,434 s each on 8 vCPUs (AMD EPYC, Intel Xeon).", "relaxation of the likeliest forms by B3LYP-D4 in C-PCM water, in PySCF, 2 runs (3 to 15 atoms): 17 to 198 s each on 4 vCPUs (AMD EPYC, Intel Xeon).", "vibrations by B3LYP-D4 in C-PCM water, in PySCF, 2 runs (3 to 12 atoms): 5 to 464 s each on 4 vCPUs (AMD EPYC).", "def2-TZVPD single points in PySCF, in four functionals in SMD water, and in ωB97M-V also in C-PCM and a vacuum, 7 runs (3 to 21 atoms): 11 to 1,080 s each on 4 vCPUs (AMD EPYC, Intel Xeon).", "vibrations by B3LYP-D4 in C-PCM water, in PySCF, 5 runs (15 to 27 atoms): 159 to 1,280 s each on 16 vCPUs (AMD EPYC, Intel Xeon).", "a search for forms with more bound waters by a learned potential (OrbMol-v2, with a cheap continuum), with single points by B3LYP-D4 in C-PCM water in PySCF, 2 runs (21 to 30 atoms): 96 to 187 s each on 8 vCPUs (AMD EPYC, Intel Xeon).", "a search of outer waters by a learned potential (OrbMol-v2, with a cheap continuum), 8 runs (51 to 63 atoms): 520 to 1,984 s each on 32 vCPUs (AMD EPYC, Intel Xeon).", "relaxation with outer waters by B3LYP-D4 in C-PCM water, in PySCF, 9 runs (51 atoms): 577 to 1,146 s each on 16 vCPUs (AMD EPYC, Intel Xeon).", "a search of outer waters by a learned potential (OrbMol-v2, with a cheap continuum), with a closed-shell stand-in for the centre, 5 runs (51 to 63 atoms): 645 to 2,120 s each on 32 vCPUs (AMD EPYC, Intel Xeon).", "vibrations with outer waters by B3LYP-D4 in C-PCM water, in PySCF, 16 runs (51 to 63 atoms): 1,224 to 3,849 s each on 32 vCPUs (AMD EPYC, Intel Xeon).", "def2-TZVPD single points in PySCF, in three functionals in SMD water, 6 runs (51 atoms): 943 to 1,669 s each on 16 vCPUs (AMD EPYC, Intel Xeon).", "relaxation of the likeliest forms by B3LYP-D4 in C-PCM water, in PySCF (30 atoms): 833 s on 16 vCPUs (Intel Xeon).", "def2-TZVPD single points in PySCF, in four functionals in SMD water, and in ωB97M-V also in C-PCM and a vacuum, 3 runs (24 to 27 atoms): 673 to 996 s each on 8 vCPUs (AMD EPYC, Intel Xeon).", "relaxation with outer waters by B3LYP-D4 in C-PCM water, in PySCF, 4 runs (60 to 63 atoms): 848 to 1,322 s each on 32 vCPUs (AMD EPYC, Intel Xeon).", "def2-TZVPD single points in PySCF, in three functionals in SMD water, 2 runs (60 to 63 atoms): 1,630 to 1,746 s each on 32 vCPUs (AMD EPYC, Intel Xeon)."]}